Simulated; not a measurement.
{"formula": "Cs2CuNbTe4", "space_group": "Fddd", "property": "electric field gradients and quadrupole couplings", "method": {"name": "r²SCAN+rVV10", "program": "dft", "known_error": "In our tests on 74 crystals, 83 quadrupole couplings of various elements lay typically 10% from the measured ones, and within 25% four times in five, though small ones can be far off."}, "notes": ["The gradients are for atoms at rest. Vzz is the tensor's principal value of largest size. A coupling is the size of eQVzz/h, for the isotope's tabulated quadrupole moment Q (Stone, IAEA, INDC(NDS)-0833, 2021).", "Spin–orbit coupling is left out, which can move the gradients at and beside Te. In our tests it moved some heavy elements' by next to nothing, and Bi's in Bi₂Se₃ by over half.", "The remaining notes are on the crystal's structure and ground state.", "r²SCAN+rVV10 puts Cu's and Ag's filled d levels too high, so such a compound's gap is typically 0.6 to 1.1 eV too narrow, and can close."], "structure": {"origin_choice": 2, "cell": {"a": 6.091, "b": 15.302, "c": 26.601}, "sites": [["Cs", "16g", 0.125, 0.125, 0.3059], ["Cu", "8a", 0.125, 0.125, 0.125], ["Nb", "8b", 0.125, 0.125, 0.625], ["Te", "32h", 0.123, 0.277, 0.4315]], "relaxed_in": "r²SCAN+rVV10", "starting_structure": "a calculated one from the Alexandria database"}, "values": {"sites": {"Cs": {"Vzz_1e21_V_per_m2": -2.92, "asymmetry": 0.42, "isotope": "133Cs", "quadrupole_coupling_size_MHz": 0.242, "highest_NQR_line_MHz": 0.051}, "Cu": {"Vzz_1e21_V_per_m2": -1.2, "asymmetry": 0.21, "Vzz_axis": "along a", "isotope": "63Cu", "quadrupole_coupling_size_MHz": 6.36, "highest_NQR_line_MHz": 3.21}, "Nb": {"Vzz_1e21_V_per_m2": -3.41, "asymmetry": 0.17, "isotope": "93Nb", "quadrupole_coupling_size_MHz": 26.4, "highest_NQR_line_MHz": 4.39}, "Te": {"Vzz_1e21_V_per_m2": 12.4, "asymmetry": 0.42}}}, "ground_state": {"method": "r²SCAN+rVV10", "program": "dft", "energy_above_hull_meV_per_atom": 5, "magnetic_order": "none"}, "notes_on_the_results": {"notes": ["By Löwdin's projections, Cu's d orbitals hold 9.76 electrons, and dxy + dx²−y² − (dxz + dyz)/2 − dz² is +0.02, with z along the axis of Vzz. These counts move charge from anions to cations, so they compare only between sites with like neighbours, and to about 0.03 electron. A positive imbalance makes Vzz more positive, but uneven p orbitals, which aren't counted, often outweigh it."]}, "run_times": {"this_property": ["r²SCAN+rVV10 single point with electric field gradients (16 atoms, 80 k-points): 19 s on 16 vCPUs (Intel Xeon).", "r²SCAN+rVV10 single point (16 atoms, 80 k-points): 24 s on 16 vCPUs (Intel Xeon).", "Together these used 11 vCPU-minutes."]}}